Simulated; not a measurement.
{"formula": "BeCN2", "space_group": "I-42d", "property": "point defect", "of": {"defect": "Li on Be's site"}, "method": {"name": "DD-RSH-CAM supercell at one k-point, with the atoms held where r²SCAN left them after a search in PBEsol, and corrected for its size", "program": "VASP 6.6.1, with our DFT code for the band gap and the permittivities, and pydefect 0.10.1 for the correction", "known_error": "Four deep acceptors' levels were 0.4 to 1.2 eV deeper than measured."}, "notes": ["Charges from +3 to −1 were calculated, in a supercell of 128 atoms whose images lie 10.9 Å apart. There, at one mean-value k-point, away from Γ, VASP relaxed 17 defect structures with PBEsol, and then, with r²SCAN, the best at each charge that the defect held. A relaxation stops, often at its first step in the second functional, once it is predicted to gain under 4 meV more in the first or 8 meV in the second, and that gain is counted. One that runs out of steps may have up to 50 meV left. The size correction (after Kumagai and Oba) uses a static permittivity of 5.3 to 9.0 by axis.", "Only the nearest neighbours are listed, so longer bonds may be left out.", "The remaining notes are on the crystal's structure and ground state.", "The gap in r²SCAN is typically 20 to 30% too narrow, by our tests."], "caution": "Some of these results are doubtful; see the notes after them.", "values": {"host_band_gap_eV": 7.25, "stable_charges": null, "transition_levels": [{"charges": "+2/0", "above_valence_band_eV": null, "below_conduction_band_eV": null}, {"charges": "0/-1", "above_valence_band_eV": 1.59, "below_conduction_band_eV": 5.66}]}, "structure": {"cell": {"a": 7.723, "c": 5.052}, "sites": [["Be", "8d", 0.0525, 0.25, 0.125], ["C", "8d", 0.5625, 0.25, 0.125], ["N", "16e", 0.0708, 0.6977, 0.3977]], "relaxed_in": "r²SCAN", "starting_structure": "a guess, made by putting other elements into another crystal's structure, and relaxing or resizing it with learned potentials"}, "ground_state": {"method": "r²SCAN", "program": "our DFT code", "energy_above_hull_meV_per_atom": 61, "magnetic_order": "none"}, "notes_on_the_results": {"notes": ["VASP then ran DD-RSH-CAM on five of the defect's structures and on the perfect cell, with the atoms held. Those are the states that were stable in r²SCAN or might become so, and the hybrid hasn't tested any other charge. The valence-band top is the perfect cell's highest level, moved by r²SCAN's step from its k-point to the true top, and the gap of 7.2 eV is DD-RSH-CAM's by our DFT code. DD-RSH-CAM's share of exact exchange falls from 100% at short range to 28% at long range, which is the inverse of the crystal's electronic permittivity, and is half way between at 0.3 Å.", "At a charge of +1 it was run only without spin, between two states that have spin. So a lower state there may have been missed, and the level that skips it isn't settled.", "As the Fermi level rises through the gap, the defect's charge seems to go from +2 to 0, then −1. (+2/0) isn't settled, and came out 1.02 eV above the valence-band top and 6.23 eV below the conduction-band bottom. It takes more than one electron at once (negative U), and there the charge +1 lies 0.82 eV higher. (0/−1) lies 1.59 eV above the valence-band top and 5.66 eV below the conduction-band bottom.", "Counting from the valence-band top, the study from r²SCAN's energies, in HSE06's gap of 5.8 eV, has (0/−1) at 1.33 eV. That puts (0/−1) 4.47 eV below HSE06's conduction-band bottom. That study's energy at a charge of 0 isn't plain r²SCAN's, whose self-interaction tends to spread a carrier. The trapped hole's energy is taken from its orbital, as calculated in the same structure without that carrier.", "At a charge of −1, it has 4 N at 1.97 to 2.07 Å, where Be had 4 N at 1.72 to 1.78 Å. At a charge of 0, with one unpaired electron and 73% of the atoms' spin on two N, it has 3 N at 1.89 to 1.97 Å, where Be had 4 N at 1.72 to 1.78 Å (of which 1 N is now 2.68 Å away), and lies 0.5 Å off the site. At a charge of +2, with one unpaired electron and 80% of the atoms' spin on four N, it has 4 N at 1.85 to 2.02 Å, where Be had 4 N at 1.72 to 1.78 Å (of which 1 N is now 2.83 Å away), and lies 1.3 Å off the site, and 3 N atoms have moved 0.7 to 1.0 Å off their sites, and two N have formed a bond of 1.36 Å.", "At a charge of +2, DD-RSH-CAM leaves a force of 2.0 eV/Å, net of any in the perfect cell, on an atom, so that state might gain up to some tenths of an eV by relaxing. With self-interaction taken out, the study in r²SCAN traps a hole 1.33 eV from the valence-band top, at a charge of 0. Methods can differ by half an eV or more on such a carrier, even on one structure.", "No starting structure put a second hole into the first one's distortion, so a state with two may lie lower than any here, which would deepen its level or add one.", "The remaining notes are on the crystal's structure and ground state.", "The crystal lies 61 meV per atom above another structure of this formula, one from our own calculations in space group Cmc2_1."]}, "run_times": {"this_property": ["Our DFT code, r²SCAN DFPT permittivity and Born charges with their ground state (16 atoms, 81 k-points, further k-points of its own for the field's response): 10 s on 16 vCPUs (AMD EPYC).", "Our DFT code, RPA@r²SCAN dielectric matrix at one q-point with its ground state (16 atoms, 3 k-points, 629 empty bands, 150 eV screening cutoff): 14 s on 16 vCPUs (AMD EPYC).", "Our DFT code, DD-RSH-CAM single point (16 atoms, 45 k-points): 21 s on 16 vCPUs (AMD EPYC).", "Our DFT code, DD-RSH-CAM's screened stand-in single point with band energies (16 atoms, 45 k-points, bands at 3 k-points): 42 s on 16 vCPUs (AMD EPYC).", "Our DFT code, r²SCAN single point (16 atoms, 81 k-points): 6 s on 4 vCPUs (AMD EPYC).", "Our DFT code, HSE06 single point with band energies (16 atoms, 45 k-points, bands at 3 k-points): 34 s on 16 vCPUs (AMD EPYC).", "Our DFT code, r²SCAN single point with band energies (16 atoms, 6×6×6 k-mesh, bands at 4 k-points): 9 s on 4 vCPUs (AMD EPYC).", "Our DFT code, r²SCAN DFPT Γ-point phonons, permittivity and Born charges with their ground state (16 atoms, 81 k-points, further k-points of its own for the field's response): 21 s on 16 vCPUs (AMD EPYC).", "pydefect, finite-size charge corrections, 27 runs: 2 to 6 s each on 4 vCPUs (AMD EPYC), summing to 78 s.", "Its runs, timed or not, include those on the perfect crystal, and the semilocal search for the defect's structures."]}}